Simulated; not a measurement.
{"formula": "HgPo", "space_group": "Fm-3m", "property": "orbital make-up of the electronic states", "method": {"name": "r²SCAN+rVV10, with Löwdin's projections of the states", "program": "our DFT code", "known_error": "In our tests on 61 crystals, our DFT code and VASP agreed within 0.05 eV on a centre and 1 point on a share nine times in ten, but another choice of orbitals often changes a share by 10 to 60% of itself, and typically moves a centre by 0.1 eV, or by 0.3 for an early metal's d and 0.7 for a metal's p."}, "notes": ["Our DFT code projects the states on free atoms' orbitals, made orthogonal by Löwdin's method, and our own script averages over energy, so counts and shares are approximate.", "A shell's centre is the mean energy of the middle 80% of its filled states, over all its element's atoms, and its marks are the means around their 10% and 90% points. Its count includes its share of the bonds, so a formally empty shell has one too.", "Energies are from the Fermi level, and states are counted down to −17 eV. A shell may have gaps between its marks, so its centre is a mean and needn't be a level. Weight in a distant band can pull a mark far out, and the centre too.", "Densities of states are of both spins, and are converged to about 5%, except beside narrow peaks and in dips. Those at the Fermi level are averaged over about 0.1 eV, so beside a steep edge they take in its tail.", "The rest of the states lies in shells that aren't named, such as most elements' outer s, or in no orbital, as between the atoms. Most metals' empty p shells aren't projected on, so their neighbours' counts and shares take in part of that weight.", "These states are calculated without spin–orbit coupling, which would split Hg 5d and Po 6p.", "The remaining notes are on the crystal's structure and ground state.", "A real form can lie above another if it is made at high pressure or temperature. DFT can also misrank two forms, as r²SCAN puts rutile above anatase, and hcp Co above bcc.", "Nearly all the compounds of Po from which the hull is built are copies of like elements' compounds, so a missing competing phase is likelier than usual."], "values": {"filled_shells": {"Hg 5d": {"electrons_per_atom": 9.9, "centre_eV": -7.14, "lower_mark_eV": -7.4, "upper_mark_eV": -6.7}, "Po 6p": {"electrons_per_atom": 4.6, "centre_eV": -2.49, "lower_mark_eV": -6.2, "upper_mark_eV": -0.5}}, "states_at_the_fermi_level_per_eV_per_atom": 0.6, "mean_states_per_eV_per_atom_in_ranges_from_the_fermi_level": {"−1.5 to 0 eV": 0.64, "−0.3 to 0 eV": 0.58, "0 to 0.3 eV": 0.58, "0 to 1.5 eV": 0.32}, "shares_at_the_fermi_level_percent": {"Po 6p": 80, "Hg 5d": 5, "the rest": 14}, "states_at_the_fermi_level_per_eV_per_atom_of_its_element": {"Hg 5d": 0.064, "Po 6p": 0.96}}, "structure": {"cell": {"a": 6.201}, "sites": [["Hg", "4a", 0, 0, 0], ["Po", "4b", 0.5, 0.5, 0.5]], "relaxed_in": "r²SCAN+rVV10", "starting_structure": "a measured one from the Crystallography Open Database"}, "ground_state": {"method": "r²SCAN+rVV10", "program": "our DFT code", "energy_above_hull_meV_per_atom": 56, "magnetic_order": "none"}, "notes_on_the_results": {"notes": ["Within 1.5 eV of the Fermi level the density of states, per eV and atom and averaged over about 0.1 eV, is highest (0.69) at −0.75 eV. Within 1.5 eV of the Fermi level it is lowest (0.19) at +0.50 eV.", "The remaining notes are on the crystal's structure and ground state.", "The crystal lies 56 meV per atom above another structure of this formula, one built by analogy with a form of HgTe, in space group P3_121."]}, "run_times": {"this_property": ["Our DFT code, r²SCAN+rVV10 single point with density of states (2 atoms, 10×10×10 k-mesh, 18×18×18 k-mesh for the density of states): 10 s on 4 vCPUs (AMD EPYC)."]}}